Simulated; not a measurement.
{"formula": "Li3Co4O8", "space_group": "R-3m", "property": "orbital make-up of the electronic states", "method": {"name": "r²SCAN+U (U = 2.3 eV on Co), with Löwdin's projections of the states", "program": "our DFT code", "known_error": "In our tests on eleven compounds of Cr to Ni, VASP's U, which acts on other orbitals than our DFT code's, gave the d states 1 to 9 points more of the valence edge, in one made the lowest empty state another band's, and moved the d states' centre up by up to 0.4 eV and the anion's p down by up to 0.6 in the five where those were compared, while another choice of orbitals often changes a share by 10 to 60% of itself."}, "notes": ["Our DFT code projects the states on free atoms' orbitals, made orthogonal by Löwdin's method, and our own script averages over energy, so counts and shares are approximate.", "A shell's centre is the mean energy of the middle 80% of its filled states, over all its element's atoms, and its marks are the means around their 10% and 90% points. Its count includes its share of the bonds, so a formally empty shell has one too.", "What a shell has below the lowest energy that is counted, as in the 2s bands of N, O and F, is left out, so its count can be short.", "Energies are from the valence-band top, and states are counted down to −12 eV. A shell may have gaps between its marks, so its centre is a mean and needn't be a level. Weight in a distant band can pull a mark far out, and the centre too.", "The U lowers the filled states of the shell that it acts on and raises the empty ones, so these figures depend on its size.", "The shares of the highest filled and the lowest empty state are means over any states that are degenerate with them. Those within 0.3 eV can differ, since a flatter band nearby can outweigh that state.", "The rest of the states lies in shells that aren't named, such as most elements' outer s, or in no orbital, as between the atoms. Most metals' empty p shells aren't projected on, so their neighbours' counts and shares take in part of that weight.", "The remaining notes are on the crystal's structure and ground state.", "In our tests on oxides, the gap in r²SCAN with a U missed measured ones by 0.5 eV on average, and was about as often too wide as too narrow.", "r²SCAN+U can choose the wrong magnetic order, or give one to a crystal that really has none."], "caution": "The crystal's structure or ground state is in some doubt; see the notes after the results.", "structure": {"cell": {"a": 5.602, "c": 14.161}, "sites": [["Li", "9d", 0.5, 0, 0.5], ["Co", "3a", 0, 0, 0], ["Co", "9e", 0.5, 0, 0], ["O", "6c", 0, 0, 0.2605], ["O", "18h", 0.1629, 0.8371, 0.0702]], "relaxed_in": "r²SCAN+U (U = 2.3 eV on Co)", "starting_structure": "a calculated one from the Alexandria database"}, "values": {"filled_shells": {"Co 3d": {"electrons_per_atom": 7.1, "centre_eV": -2.41, "lower_mark_eV": -5.6, "upper_mark_eV": -0.5}, "O 2p": {"electrons_per_atom": 5.0, "centre_eV": -3.27, "lower_mark_eV": -5.7, "upper_mark_eV": -0.7}}, "shares_within_0.3_eV_of_the_valence_band_top_percent": {"Co 3d": 55, "O 2p": 44, "the rest": 2}, "shares_within_0.3_eV_of_the_conduction_band_bottom_percent": {"Co 3d": 85, "O 2p": 13, "the rest": 1}, "shares_of_the_highest_filled_state_percent": {"Co 3d": 55, "O 2p": 44, "the rest": 1}, "shares_of_the_lowest_empty_state_percent": {"Co 3d": 88, "O 2p": 9, "the rest": 3}}, "ground_state": {"method": "r²SCAN+U", "program": "our DFT code", "energy_above_hull_meV_per_atom": 18, "magnetic_order": "antiferromagnetic"}, "notes_on_the_results": {"notes": ["The remaining notes are on the crystal's structure and ground state.", "The electrons with a U may settle in several states, and this is the lowest that a search found in this cell."]}, "run_times": {"this_property": ["Our DFT code, r²SCAN+U single point with density of states (30 atoms, 6×6×6 k-mesh, 12×12×12 k-mesh for the density of states, spin-polarised): 79 s on 16 vCPUs (AMD EPYC)."]}}